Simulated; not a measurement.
{"formula": "BaCeCl4", "space_group": "C2/c", "property": "electric field gradients and quadrupole couplings", "method": {"name": "r²SCAN+U (U = 1 eV on Ce)", "program": "dft", "known_error": "In our tests on 74 crystals, none a known magnet or with a U, 83 quadrupole couplings lay typically 10% from the measured ones, but small ones can be far off, and in four salts with nearly degenerate d orbitals Fe's Mössbauer splittings were mostly 1.6 to 3 times too large."}, "notes": ["The gradients are for atoms at rest. Vzz is the tensor's principal value of largest size. A coupling is the size of eQVzz/h, for the isotope's tabulated quadrupole moment Q (Stone, IAEA, INDC(NDS)-0833, 2021). A site's number counts its element's sites in the structure's order.", "Spin–orbit coupling is left out, which can move the gradients at and beside Ce. In our tests it moved some heavy elements' by next to nothing, and Bi's in Bi₂Se₃ by over half.", "The gradients are those of the magnetic state, whose order, uneven filling of the orbitals or slight distortion can give a site a gradient or an asymmetry that the structure's symmetry forbids. Where it makes a site's atoms differ, the largest is given. An NQR line leaves out the hyperfine field of that order, which would split it.", "The remaining notes are on the crystal's structure and ground state.", "In our tests on UO₂, CeO₂ and CeF₃, the gap in r²SCAN+U was about 1 to 3 eV too narrow (against the measured gaps in Chen and Kaltsoyannis, J. Phys. Chem. C 126, 11426, 2022; Lukens et al., Chemical Science, 2023; and Itoh et al., Journal of Luminescence, 2009).", "r²SCAN+U can choose the wrong magnetic order, or give one to a crystal that really has none."], "caution": "The crystal's structure or ground state is in some doubt; see the notes after the results.", "structure": {"cell": {"a": 9.414, "b": 13.418, "c": 6.877, "beta": 123.43}, "sites": [["Ba", "4e", 0, 0.1372, 0.25], ["Ce", "4e", 0, 0.5051, 0.25], ["Cl", "8f", 0.1134, 0.3281, 0.5724], ["Cl", "8f", 0.2041, 0.0583, 0.7693]], "relaxed_in": "r²SCAN+U (U = 1 eV on Ce)", "starting_structure": "a calculated one from the Alexandria database"}, "values": {"sites": {"Ba": {"Vzz_1e21_V_per_m2": 5.9, "asymmetry": 0.34, "isotope": "137Ba", "quadrupole_coupling_size_MHz": 33.6, "highest_NQR_line_MHz": 17.1}, "Ce": {"Vzz_1e21_V_per_m2": null}, "Cl1": {"Vzz_1e21_V_per_m2": 2.1, "asymmetry": 0.48, "isotope": "35Cl", "quadrupole_coupling_size_MHz": 4.14, "highest_NQR_line_MHz": 2.15}, "Cl2": {"Vzz_1e21_V_per_m2": -3.22, "asymmetry": 0.55, "isotope": "35Cl", "quadrupole_coupling_size_MHz": 6.36, "highest_NQR_line_MHz": 3.33}}}, "ground_state": {"method": "r²SCAN+U", "program": "dft", "energy_above_hull_meV_per_atom": 16, "magnetic_order": "antiferromagnetic", "kind_of_order_is_decided_in_this_method": false}, "notes_on_the_results": {"notes": ["In 10²¹ V/m², Vzz comes out as +5.21 (asymmetry 0.38) at Ce. That isn't given as a value, since the f shell may be partly filled, and this calculation can't be relied on for which of its orbitals are filled.", "By Löwdin's projections, Cl1's p orbital along the axis of Vzz holds 1.79 electrons, and the two across it 1.84 each on average; Cl2's p orbital along the axis of Vzz holds 1.87 electrons, and the two across it 1.80 each on average. These counts move charge from anions to cations, so they compare only between sites with like neighbours, and to about 0.03 electron. In our tests an imbalance of under 0.2 electron followed the gradient poorly.", "The remaining notes are on the crystal's structure and ground state.", "One compound that might be among its lowest competing phases, Ba₈Ce₇Cl₃₄ (structure by analogy, space group I4/m, with 49 atoms in its primitive cell), went uncalculated, so the energy above the hull may be too low.", "The lowest calculated mixture of competing phases rests on the fitted energy of Ce, with which that metal's compounds are usually off by 0.1 eV for each of its atoms, and seldom by over 0.3. Alloys and other metal-rich compounds of Ce are left out in r²SCAN+U, and one of them might lower the mixture.", "The magnetic order is undecided, since the lowest states are too close to rank with confidence.", "The electrons with a U may settle in several states, and this is the lowest that a search found in this cell."]}, "run_times": {"this_property": ["r²SCAN+U single point with electric field gradients (24 atoms, 320 k-points, spin-polarised): 2.8 min on 32 vCPUs (AMD EPYC).", "r²SCAN+U single point with electric field gradients (24 atoms, 144 k-points, spin-polarised): 2.5 min on 16 vCPUs (AMD EPYC).", "r²SCAN+U single point (24 atoms, 144 k-points, spin-polarised): 5.6 min on 16 vCPUs (Intel Xeon).", "Together these used 3.6 vCPU-hours."]}}